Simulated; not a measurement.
{"material": "amorphous SiO₂/largely crystalline HfO₂ with an oxide layer of 75% Sr and 25% Mg", "family": "dipole layers between amorphous silica and largely crystalline hafnia", "design": {"dopant": "Mg", "codopant": "Sr", "share": 75}, "added_cations_1e14_per_cm2": {"Mg": 1.81, "Sr": 5.44}, "method": "Learned potentials made this structure. NEP89 quenched the two films, and PET-MAD relaxed them, and then, with every mass set to 25 u, melted the middle of the stack at 5000 K, held it at 3200 K for 4.5 ps, cooled it to 1400 K in 9 ps and then to 100 K, and relaxed it. r²SCAN at 500 eV (PAW, Γ point, dipole correction) then relaxed it for up to 12 steps, towards 0.12 eV/Å. Atoms tagged 0 stayed where the potentials put them, and those tagged 2 moved as one body. The undoped stacks' and crystalline oxides' values were calculated beforehand in the DFT code, with the same PAW files. A threshold shift is the vacuum step of a blank, which is the same stack with a layer of HfO₂, less this stack's.", "check_against_measurements": "This method missed its check: for six elements, differences between mean shifts were 0.32 V off, where 0.25 was allowed and predicting no change gives 0.44. That supports a large change's direction, and not its size. The other quantities are unchecked. Measured with Sr alone, in other stacks: the most negative of five caps of unknown dose (Kirsch et al., Applied Physics Letters, 2008), whose shifts were 0.25 to 0.6 V in size (Sivasubramani et al., VLSI Symposium 2007).", "limits": "There is no silicon channel, gate metal or fixed charge, and the layer was put at the interface by hand. The potentials have no explicit long-range electrostatics. PET-MAD's energies favour large dipoles more than r²SCAN's do, so it probably exaggerates differences between layers. The slab's free faces can set its gap. The melt's height is fixed by an assumed volume for each oxide, which the added thickness mostly repeats.", "note": "This is one small glass. Its step scatters from glass to glass by 0.6 to 1.2 V, depending on the layer, so only the mean of many is a prediction. A state's shares are as the DFT code divides it among the atoms, and another division would give other shares.", "zero_of_the_shifts": "The blank only adds HfO₂ to HfO₂, which should shift nothing, yet its vacuum step lies 0.26 ± 0.05 V from that of the stack with no layer, for an unknown cause. So the zero of these shifts is unsure by about that much, and those from the blank were mostly more negative than the measured ones.", "threshold_shift_of_all_cells_V": {"mean": -1.016, "standard_error": 0.078, "cells": 127, "mean_from_the_stack_with_no_layer": -0.744}, "r2SCAN": {"vacuum_step_hafnia_less_silica_eV": -1.931, "slab_gap_eV": 3.633, "highest_filled_state_shares": {"O": 0.94, "Si": 0.05, "Hf": 0.0, "Sr": 0.0, "Mg": 0.01}, "lowest_empty_state_shares": {"O": 0.39, "Si": 0.0, "Hf": 0.61, "Sr": 0.0, "Mg": 0.0}, "threshold_shift_V": 0.004, "largest_force_left_eV_per_angstrom": 0.331, "dopants": {"Mg": {"effective_coordination_number": 3.96, "oxygen_bond_angstrom": 1.941, "share_of_its_oxygens_on_Si": 0.75, "share_of_its_oxygens_on_Hf": 0.25}, "Sr": {"effective_coordination_number": 5.27, "oxygen_bond_angstrom": 2.522, "share_of_its_oxygens_on_Si": 0.79, "share_of_its_oxygens_on_Hf": 0.42}}, "Si_O_Si_bridges": 39, "oxygens_on_one_Si": 18, "O_O_bonds": 0}, "structure_from_the_learned_potentials": {"cell_angstrom": [10.5, 10.5, 29.0], "elements": "O O O O Si O O Si Si Si O O Si O O O O Si Si O O O O O Si Si O Si O O O O O Si Si Si O Si Si Si Si O O O O O O Si O O O O O O O O O O Si Si Si O O Si O O Si O O O Si O O O O O Hf O O Hf O O O O Hf O O O O O O O Hf O Hf O Hf O O Hf O O Hf Hf Hf Hf O Hf Hf O O Hf O O Hf O O O O O O Hf Hf O Hf O O O O O Hf Hf Hf O O Hf O Hf O O Hf O O O Sr O O Sr O Mg Sr Sr O O Sr Mg Sr O O O", "tags": "1011010000011000100100010110010101111111100011011001010111101110100100012111122221221221111122111222111211122112121221212111211212122222122112221111111111111111", "positions_angstrom": [[0.761, 7.896, 10.126], [8.428, 9.501, 7.625], [1.269, 2.236, 9.825], [3.186, 7.14, 9.899], [6.46, 1.243, 6.149], [7.666, 6.387, 11.807], [7.334, 5.438, 5.866], [0.918, 10.482, 6.663], [5.293, 10.36, 8.394], [8.407, 6.592, 6.324], [3.147, 2.494, 6.232], [8.53, 4.263, 13.45], [7.079, 7.856, 11.348], [2.041, 4.934, 6.202], [6.105, 4.55, 8.116], [6.341, 0.931, 7.741], [5.014, 10.231, 9.965], [0.314, 2.493, 8.476], [7.405, 8.448, 8.321], [4.105, 9.828, 12.588], [0.814, 1.424, 7.386], [8.409, 8.034, 5.494], [5.873, 8.886, 7.932], [4.749, 5.16, 10.412], [0.693, 5.272, 7.07], [4.595, 0.302, 11.428], [5.995, 1.095, 11.789], [3.574, 0.929, 6.277], [9.287, 2.164, 8.869], [5.088, 2.745, 9.93], [3.861, 0.274, 7.753], [8.147, 6.635, 14.411], [2.281, 0.068, 5.765], [0.665, 9.419, 9.471], [10.458, 3.571, 17.245], [8.57, 5.888, 13.061], [0.577, 2.296, 16.463], [1.659, 6.603, 9.739], [8.98, 2.588, 10.494], [0.372, 4.745, 11.834], [0.327, 9.002, 15.028], [7.872, 6.982, 7.816], [10.147, 10.115, 5.715], [5.003, 0.852, 5.479], [7.518, 8.997, 12.381], [9.903, 10.048, 10.132], [0.218, 3.897, 7.735], [6.135, 2.592, 11.167], [1.816, 8.422, 14.702], [9.927, 5.966, 6.299], [1.153, 6.205, 8.298], [5.491, 7.619, 11.134], [7.592, 0.254, 5.489], [1.035, 4.072, 18.404], [3.555, 4.084, 8.243], [9.018, 1.599, 11.756], [3.508, 6.428, 12.435], [7.452, 3.118, 10.448], [1.87, 1.1, 10.878], [6.264, 4.364, 6.484], [4.261, 6.606, 11.032], [2.017, 10.156, 10.093], [9.862, 3.929, 10.865], [4.898, 4.13, 9.156], [1.191, 0.748, 12.279], [6.743, 2.852, 6.034], [3.355, 4.049, 6.617], [3.425, 1.488, 11.281], [0.94, 9.397, 7.867], [4.732, 4.597, 5.929], [8.635, 9.6, 6.016], [7.612, 8.362, 9.904], [4.619, 9.75, 21.706], [8.252, 8.022, 19.719], [3.009, 8.033, 19.752], [6.415, 4.127, 18.408], [7.217, 2.934, 14.026], [7.388, 1.004, 23.465], [2.09, 9.748, 21.499], [0.848, 2.75, 23.088], [7.388, 8.006, 23.477], [5.177, 8.499, 15.99], [7.388, 4.499, 23.472], [4.944, 4.504, 23.514], [2.051, 9.861, 19.374], [4.944, 7.998, 23.517], [4.623, 2.752, 21.701], [10.099, 7.906, 16.021], [8.696, 0.966, 19.868], [10.074, 4.77, 16.272], [1.029, 1.222, 18.991], [10.006, 9.346, 13.677], [6.093, 2.751, 23.094], [9.866, 9.75, 21.708], [5.032, 3.573, 16.643], [2.888, 6.62, 17.456], [7.707, 2.818, 19.336], [4.946, 1.003, 23.517], [7.339, 6.259, 21.516], [6.091, 9.75, 23.097], [3.771, 2.702, 18.056], [8.076, 6.489, 17.554], [10.165, 0.7, 17.571], [0.843, 6.251, 23.09], [2.302, 2.796, 19.371], [9.557, 7.856, 17.97], [0.361, 9.397, 18.492], [3.505, 8.001, 21.985], [6.087, 6.252, 23.097], [5.86, 3.412, 12.558], [8.487, 9.842, 17.622], [8.752, 8.002, 21.999], [0.415, 10.398, 15.884], [7.338, 9.752, 21.512], [7.154, 6.004, 19.244], [4.622, 6.253, 21.697], [10.2, 4.504, 23.519], [6.331, 1.331, 19.06], [2.141, 8.004, 23.463], [5.122, 1.552, 16.267], [9.868, 6.254, 21.704], [2.124, 6.196, 19.249], [7.404, 9.932, 19.357], [3.411, 0.932, 19.86], [3.508, 4.502, 21.982], [10.143, 6.037, 12.576], [0.291, 6.706, 18.935], [2.094, 2.753, 21.499], [5.426, 6.708, 18.782], [2.141, 4.498, 23.457], [4.675, 0.808, 18.107], [3.51, 1.001, 21.983], [8.756, 4.503, 21.997], [10.201, 1.002, 23.517], [9.87, 2.754, 21.705], [0.846, 9.748, 23.089], [8.512, 4.557, 19.939], [8.758, 1.002, 21.994], [2.141, 0.999, 23.453], [3.209, 9.866, 17.668], [4.421, 8.004, 17.7], [2.092, 6.257, 21.504], [10.199, 7.999, 23.521], [7.343, 2.757, 21.51], [7.571, 9.031, 14.795], [6.776, 3.986, 15.644], [9.172, 2.697, 17.905], [10.445, 1.855, 13.945], [1.463, 5.409, 10.805], [9.114, 10.139, 11.887], [1.733, 5.911, 15.385], [3.679, 10.049, 14.965], [3.786, 4.282, 15.382], [5.588, 9.481, 18.665], [1.928, 8.629, 12.267], [8.247, 5.409, 15.912], [3.528, 4.047, 12.813], [8.075, 1.331, 14.559], [1.135, 3.924, 12.986], [3.16, 4.563, 19.915]]}, "structure_after_r2SCAN": {"cell_angstrom": [10.5, 10.5, 29.0], "elements": "O O O O Si O O Si Si Si O O Si O O O O Si Si O O O O O Si Si O Si O O O O O Si Si Si O Si Si Si Si O O O O O O Si O O O O O O O O O O Si Si Si O O Si O O Si O O O Si O O O O O Hf O O Hf O O O O Hf O O O O O O O Hf O Hf O Hf O O Hf O O Hf Hf Hf Hf O Hf Hf O O Hf O O Hf O O O O O O Hf Hf O Hf O O O O O Hf Hf Hf O O Hf O Hf O O Hf O O O Sr O O Sr O Mg Sr Sr O O Sr Mg Sr O O O", "tags": "1011010000011000100100010110010101111111100011011001010111101110100100012111122221221221111122111222111211122112121221212111211212122222122112221111111111111111", "positions_angstrom": [[0.726, 8.004, 10.115], [8.428, 9.501, 7.625], [1.292, 2.306, 9.813], [3.135, 7.221, 9.728], [6.46, 1.243, 6.149], [7.47, 6.392, 11.636], [7.334, 5.438, 5.866], [0.918, 10.482, 6.663], [5.293, 10.36, 8.394], [8.407, 6.592, 6.324], [3.147, 2.494, 6.232], [8.251, 4.414, 13.451], [6.965, 7.885, 11.201], [2.041, 4.934, 6.202], [6.105, 4.55, 8.116], [6.341, 0.931, 7.741], [5.086, 10.288, 9.968], [0.314, 2.493, 8.476], [7.405, 8.448, 8.321], [4.166, 9.988, 12.558], [0.814, 1.424, 7.386], [8.409, 8.034, 5.494], [5.873, 8.886, 7.932], [4.653, 5.181, 10.381], [0.693, 5.272, 7.07], [4.696, 0.433, 11.396], [6.1, 1.2, 11.775], [3.574, 0.929, 6.277], [9.287, 2.164, 8.869], [5.192, 2.802, 9.973], [3.861, 0.274, 7.753], [7.898, 6.965, 14.122], [2.281, 0.068, 5.765], [0.636, 9.524, 9.459], [10.176, 4.335, 16.863], [8.348, 5.988, 12.944], [0.296, 3.086, 16.045], [1.598, 6.716, 9.698], [8.941, 2.692, 10.444], [0.302, 4.935, 11.823], [-0.063, 9.612, 14.686], [7.872, 6.982, 7.816], [10.147, 10.115, 5.715], [5.003, 0.852, 5.479], [7.214, 9.06, 12.235], [9.871, 10.18, 10.059], [0.218, 3.897, 7.735], [6.193, 2.747, 11.269], [1.363, 8.9, 14.327], [9.927, 5.966, 6.299], [1.153, 6.205, 8.298], [5.446, 7.695, 10.713], [7.592, 0.254, 5.489], [0.743, 4.888, 17.995], [3.555, 4.084, 8.243], [8.923, 1.632, 11.627], [3.56, 6.675, 12.272], [7.475, 3.372, 10.541], [1.937, 1.232, 10.896], [6.264, 4.364, 6.484], [4.23, 6.694, 10.824], [1.969, 10.262, 10.139], [9.918, 3.946, 10.899], [4.898, 4.13, 9.156], [1.401, 1.049, 12.397], [6.743, 2.852, 6.034], [3.355, 4.049, 6.617], [3.517, 1.586, 11.181], [0.94, 9.397, 7.867], [4.732, 4.597, 5.929], [8.635, 9.6, 6.016], [7.731, 8.432, 9.882], [4.236, 10.635, 21.303], [7.881, 8.896, 19.396], [2.635, 8.92, 19.348], [5.985, 5.034, 18.218], [6.934, 3.25, 14.431], [7.005, 1.889, 23.062], [1.708, 10.633, 21.096], [0.465, 3.635, 22.685], [7.005, 8.891, 23.074], [4.719, 9.331, 15.623], [7.005, 5.384, 23.068], [4.562, 5.389, 23.111], [1.666, 10.772, 18.935], [4.562, 8.883, 23.114], [4.241, 3.637, 21.298], [9.644, 8.653, 15.747], [8.293, 1.846, 19.508], [9.825, 5.58, 15.95], [0.66, 2.078, 18.508], [9.477, 9.957, 13.468], [5.71, 3.636, 22.691], [9.484, 10.635, 21.305], [4.75, 4.55, 16.48], [2.497, 7.479, 17.079], [7.395, 3.688, 18.956], [4.563, 1.888, 23.114], [6.956, 7.144, 21.113], [5.709, 10.635, 22.694], [3.384, 3.474, 17.567], [7.668, 7.366, 17.236], [9.75, 1.478, 16.939], [0.46, 7.136, 22.687], [1.958, 3.606, 18.966], [9.196, 8.696, 17.694], [0.008, 10.25, 18.03], [3.122, 8.886, 21.582], [5.705, 7.136, 22.694], [5.782, 3.463, 12.687], [8.106, 10.611, 17.287], [8.369, 8.887, 21.596], [0.29, 11.048, 15.452], [6.955, 10.637, 21.109], [6.745, 6.892, 18.928], [4.239, 7.138, 21.294], [9.818, 5.389, 23.116], [5.992, 2.224, 18.589], [1.758, 8.889, 23.06], [5.068, 2.554, 15.825], [9.485, 7.139, 21.301], [1.771, 7.05, 18.872], [7.027, 10.815, 18.962], [3.083, 1.794, 19.44], [3.125, 5.387, 21.579], [9.93, 6.162, 12.484], [-0.073, 7.529, 18.631], [1.712, 3.638, 21.096], [5.034, 7.582, 18.393], [1.759, 5.383, 23.054], [4.372, 1.656, 17.617], [3.127, 1.886, 21.58], [8.373, 5.388, 21.594], [9.818, 1.887, 23.114], [9.488, 3.639, 21.302], [0.464, 10.633, 22.686], [8.166, 5.442, 19.542], [8.376, 1.887, 21.591], [1.758, 1.884, 23.05], [2.843, 10.765, 17.236], [4.002, 8.874, 17.338], [1.709, 7.142, 21.101], [9.816, 8.884, 23.118], [6.961, 3.642, 21.107], [7.115, 9.247, 14.574], [6.586, 4.754, 15.624], [8.864, 3.559, 17.535], [10.181, 2.244, 13.604], [1.418, 5.594, 10.837], [8.772, 10.197, 11.635], [1.441, 6.482, 15.067], [2.981, 10.795, 14.558], [3.6, 5.22, 15.14], [5.207, 10.362, 18.277], [2.174, 8.694, 12.087], [8.005, 6.112, 15.798], [3.484, 4.355, 12.783], [8.172, 1.974, 15.182], [1.096, 4.244, 13.028], [2.819, 5.401, 19.504]]}, "run_times": ["melt and quench of 2 cells with the learned potential PET-MAD, 64 runs (160 atoms): 2,063 to 6,401 s each on 4 vCPUs (AMD EPYC, Intel Xeon).", "r²SCAN relaxation, 127 runs (160 atoms): 87 to 799 s each on 16 vCPUs (AMD EPYC, Intel Xeon).", "HSE06 single point, 4 runs (160 atoms): 402 to 529 s each on 16 vCPUs (AMD EPYC)."]}